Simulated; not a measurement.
{"reaction": "[MoF₅(H₂O)] + F⁻ ⇌ [MoF₆]⁻ + H₂O", "what": "Binding of F⁻, to give Mo(V) with 6 × fluoride, at a net charge of −1", "ligand": {"name": "fluoride", "as_a_neutral_molecule": "HF", "SMILES_without_its_movable_protons,_and_with_its_donors_numbered": "[F-:1]"}, "about": "An equilibrium in water at 25 °C and infinite dilution, of the sort that decides what wet etches, cleans and polishes dissolve and keep in solution. A complex here has one central atom, and is given in its lowest form found, with whatever number of bound waters that has. Ions and ligands are crossed to fill series, so many of these species would really precipitate, polymerise or react further, or form too slowly to be seen, and none of that is considered.", "series": ["Binding of F⁻, to give M(V) with 6 × fluoride, at a net charge of −1", "Binding of L, with a charge of −1, to give Mo(V) with 6 × L, at a net charge of −1", "Binding of F⁻, to give Mo(V) with n × fluoride, at a net charge of +5 − n"], "method": {"solvent": "There are two models of the water, both inside a continuum. The fuller one gives each solute 12 explicit outer waters, beyond any that are bound to its centre. The other has no outer waters. The continuum has no hydrogen bonds, and hydrates small or highly charged ions too weakly, so without outer waters a reaction that neutralises charge is often too favourable by many powers of ten.", "structures": "The learned potential OrbMol-v2, with a cheap continuum and corrections from DFT, searched the number of bound waters, the donors, the protons' places, the shape and the conformation. The lowest forms were then relaxed in B3LYP-D4 by PySCF, in C-PCM water with SMD's radii, with def2-SVP on H to F, def2-TZVP on heavier atoms (less the main groups' f functions), and diffuse functions on N, chalcogens and halogens. They were ranked by their free energy in ωB97M-V, the main method, less 8 kJ/mol for each bound water, which is our estimate of its gain from outer waters. The lowest was given outer waters, as were any close second and any likely form with one or two more bound waters, which may last only among outer ones. The lowest of those was then taken, by that method and the potential's vibrations, or by DFT's own where those were in doubt. It's used in every method. The model with no outer waters uses the form from which that cluster was begun, which needn't be its own lowest. Except under its clusters, a species is described below as it is with no outer waters.", "outer_waters": "The learned potential searched about 250 arrangements of the outer waters on that form, and B3LYP-D4 relaxed the whole of the likeliest cluster in which the solute keeps its protons and ligands. Its vibrations are from one-sided differences of DFT's forces, less the potential's estimate of their anharmonic error. A solute X has the chemical potential of X(H₂O)₁₂, less that of (H₂O)₁₂ at a twelfth of the liquid's concentration. One minimum so stands for the liquid's many arrangements. Bound waters may come off as it relaxes, which leaves more than 12 outer ones, and those further ones are subtracted at water's own chemical potential. The solute's conformation isn't searched again among the waters, so it may keep an inner hydrogen bond that they would really open. A free ligand, or an ion with only water's ligands, usually has the mean of two or three independent searches. Any CCSD(T) value with outer waters is ωB97M-V's, plus what CCSD(T) changes in the reaction without them, in which each proton is for this counted as H₃O⁺ less H₂O. There is none if a species has another form among the waters.", "free_energies": "All methods share the terms for nuclear motion: a rigid rotor with B3LYP-D4's unscaled harmonic vibrations, from differences of its forces, with Grimme's free-rotor entropy for modes under about 100 cm⁻¹. Small imaginary wavenumbers, which waters' nearly free turns often give, count as real. The terms include the spin's multiplicity and the symmetry number, which for a complex and its clusters is that of its donors on the nearest ideal polyhedron, halved if it's chiral and its ligand isn't. A linear complex has the whole molecule's, if that is larger. Other forms, conformers and orbital degeneracy aren't counted. Solutes are at 1 mol/L, and water is the pure liquid.", "stand_ins": "So it searched again, with a closed-shell element standing in for the centre, for the outer waters of [MoF₅(H₂O)], and for the forms and outer waters of [MoF₆]⁻. DFT relaxed both results with the real element, and the second was taken if it was clearly lower or a new form.", "energies": "Final energies are single points by PySCF, in the def2-TZVPD basis with density fitting, in SMD's continuum of water at 25 °C, with SMD18's radii for Br and I and at least 2 Å for each metal. Elements past Kr have def2's scalar-relativistic core potentials, and there is no other relativity, no spin–orbit coupling and no counterpoise correction. The second continuum is C-PCM, with 1.2 times the van der Waals radii (1.32 Å for H, and at least 2.4 Å for metals) and no surface tensions. The values in a vacuum are on the same structures. There most ions with two or more negative charges don't bind their last electrons, which only the basis holds in. Open shells are unrestricted. Several fillings of the centre's open shell were tried where its levels lie close.", "water": "With outer waters, a water molecule's chemical potential is the step from (H₂O)₁₂ to (H₂O)₁₃, by the means of about 16 searches of each. Without them, it's that of one molecule in the continuum, at 55.34 mol/L.", "properties": "Charges, spins and Wiberg's bond orders are of ωB97M-V's orbitals in SMD, in intrinsic atomic orbitals that are built on the free atoms' Hartree–Fock orbitals. The frontier levels are that calculation's too, where the lowest empty one is often a diffuse state, and the dipole is about the centre of mass.", "tests": "Of 464 species that were searched again with twice the starts, 13 came out over 14 kJ/mol lower with outer waters, which is 2.5 powers of ten in a constant, and 13 as much higher. The largest fall was 25 kJ/mol. Of 925 searches of outer waters on ions that had several, 1 ended over 25 kJ/mol above their middle one, or the lower of two. Such a stray is left out, but wouldn't be noticed in a complex with a ligand, which nearly always has only one. In 189 reactions with no outer waters, ωB97M-V/def2-QZVPPD was 2.9 kJ/mol from the main method on average (4.2% of their free energies' mean size). In 189 reactions with no outer waters, ωB97M-V by Psi4 was 0.9 kJ/mol from the main method on average (1.3% of their free energies' mean size).", "runs": "The runs below include those on rival forms, whose warnings needn't apply to the forms that are used."}, "results": [{"model": "with 12 outer waters", "equation": "[MoF₅(H₂O)] + F⁻ ⇌ [MoF₆]⁻ + H₂O", "known_error": "Against 553 binding constants that were measured, or follow from measured constants, ωB97M-V's values with 12 outer waters were 2.5 powers of ten off on average (50% of their mean size), with a mean error of +1.8. The other methods' average misses were: PBE0-D3(BJ) 3.3, r²SCAN-D4 2.9, CCSD(T) 2.5 (on 131). Between like-charged cases that differ only in the ion or the ligand, the 2741 changes were off by 67% of their measured mean size, and 92% of the 1754 of a power of ten or more had the right sign. Within one oxidation state, the 2708 changes were off by 67% of their measured mean size, and 92% of the 1736 of a power of ten or more had the right sign. The check of ωB97M-V, whose marks were 2 powers of ten, 50% and 85%, was missed. For the 270 with a ligand that we class, like this one, as binding by one donor, the mean error was +0.3, with a standard deviation of 1.9. For the 16 with this case's charges, the mean error was −0.1, with a standard deviation of 2.0. For the 44 with this ligand, the mean error was +0.1, with a standard deviation of 1.5. Too few have this ion to give an error for those.", "scatter": "Independent searches of one solute's outer waters scatter by about 6 kJ/mol, which here is a standard deviation of about 1.5 in the value.", "log₁₀ K of binding": {"ωB97M-V": 2.7, "PBE0-D3(BJ)": 0.4, "r²SCAN-D4": -0.4}, "agreement": "The 3 methods differ in sign, and span 3.1, or 115% of ωB97M-V's value. They share the structures and the model of the water, whose errors aren't in that spread."}, {"model": "with no outer waters", "equation": "[MoF₅(H₂O)] + F⁻ ⇌ [MoF₆]⁻ + H₂O", "known_error": "Against 553 binding constants that were measured, or follow from measured constants, ωB97M-V's values with no outer waters were 9.3 powers of ten off on average (185% of their mean size), with a mean error of +9.3. The other methods' average misses were: PBE0-D3(BJ) 10.0, r²SCAN-D4 10.1, LC-ωPBE-D3(BJ) 10.4, CCSD(T) 9.1 (on 188). Between like-charged cases that differ only in the ion or the ligand, the 2741 changes were off by 121% of their measured mean size, and 93% of the 1754 of a power of ten or more had the right sign. Within one oxidation state, the 2708 changes were off by 120% of their measured mean size, and 93% of the 1736 of a power of ten or more had the right sign. The check of ωB97M-V, whose marks were 2 powers of ten, 50% and 85%, was missed. For the 270 with a ligand that we class, like this one, as binding by one donor, the mean error was +6.9, with a standard deviation of 5.1. For the 16 with this case's charges, the mean error was +8.7, with a standard deviation of 4.2. For the 44 with this ligand, the mean error was +14.4, with a standard deviation of 3.7. Too few have this ion to give an error for those.", "log₁₀ K of binding": {"ωB97M-V": 24.3, "PBE0-D3(BJ)": 24.4, "r²SCAN-D4": 25.6, "LC-ωPBE-D3(BJ)": 23.6}, "agreement": "The 4 methods agree in sign, and span 2.0, or 8% of ωB97M-V's value. They share the structures and the model of the water, whose errors aren't in that spread.", "in_another_continuum": {"ωB97M-V in C-PCM": 26.7}}], "free_energy's_parts_kJ_per_mol": {"ωB97M-V energy in a vacuum": -356.4, "ωB97M-V SMD solvation": 220.1, "B3LYP-D4 nuclear motion, with spin and symmetry": -2.2, "total with no outer waters": -138.6, "ωB97M-V change to the model with outer waters": 123.1, "total with 12 outer waters": -15.4}, "species": [{"species": "[MoF₅(H₂O)]", "spin": "doublet", "spins_tried": ["doublet"], "ωB97M-V_⟨S²⟩": 0.753, "coordination_number": 6, "shape": "octahedral", "opposite_each_other": ["F and F", "F and F", "F and H₂O"], "bonds_to_the_centre": [{"donor": "F", "B3LYP-D4_lengths_Å": [1.846, 1.848, 1.873, 1.901, 1.901], "ωB97M-V_bond_orders": [0.8, 0.8, 0.75, 0.68, 0.68]}, {"donor": "H₂O", "B3LYP-D4_lengths_Å": [2.095], "ωB97M-V_bond_orders": [0.39]}], "ωB97M-V_charges_e": {"Mo": 2.16, "F, on average": -0.48, "H₂O": 0.26}, "ωB97M-V_spin_on_the_centre": 0.86, "most_positive_proton": {"on": "O", "ωB97M-V_charge_e": 0.466, "B3LYP-D4_bond_length_Å": 0.975}, "ωB97M-V_levels_eV": {"highest filled": -10.287, "lowest empty": -2.195}, "ωB97M-V_dipole_D": 8.94, "ωB97M-V_SMD_solvation_energy_kJ_per_mol": -82.9, "B3LYP-D4_zero_point_energy_kJ_per_mol": 92.1, "symmetry_number": 4, "searched": {"relaxations by the learned potential": 176, "constitutions ranked by DFT": 4, "forms that DFT began to relax": 9}, "other_forms": [{"form": "[MoF₅(H₂O)₂]", "spin": "doublet", "shape": "capped trigonal prismatic", "donors": {"F": 5, "H₂O": 2}, "free_energy_above_it_with_no_outer_waters_kJ_per_mol": {"ωB97M-V": 25.5, "PBE0-D3(BJ)": 31.8, "r²SCAN-D4": 20.5, "LC-ωPBE-D3(BJ)": 37.1}}], "its_clusters_with_outer_waters": [{"hydrogen_bonds_given_to_the_outer_waters": 2, "hydrogen_bonds_taken_from_them": 1, "ωB97M-V_charge_on_them_e": 0.32, "B3LYP-D4_bonds_to_the_centre_Å": {"F": [1.859, 1.86, 1.904, 1.917, 1.923], "H₂O": [1.97]}, "ωB97M-V_chemical_potential_less_that_with_no_outer_waters_kJ_per_mol": -12.9}]}, {"species": "F⁻", "spin": "singlet", "ωB97M-V_most_negative_donor's_charge_e": -1.0, "ωB97M-V_levels_eV": {"highest filled": -10.196, "lowest empty": 3.901}, "ωB97M-V_dipole_D": 0.0, "ωB97M-V_SMD_solvation_energy_kJ_per_mol": -358.7, "B3LYP-D4_zero_point_energy_kJ_per_mol": 0.0, "symmetry_number": 1, "its_clusters_with_outer_waters": [{"hydrogen_bonds_given_to_the_outer_waters": 0, "hydrogen_bonds_taken_from_them": 5, "ωB97M-V_charge_on_them_e": -0.36, "ωB97M-V_chemical_potential_less_that_with_no_outer_waters_kJ_per_mol": -73.5}, {"hydrogen_bonds_given_to_the_outer_waters": 0, "hydrogen_bonds_taken_from_them": 4, "ωB97M-V_charge_on_them_e": -0.35, "ωB97M-V_chemical_potential_less_that_with_no_outer_waters_kJ_per_mol": -68.4}, {"hydrogen_bonds_given_to_the_outer_waters": 0, "hydrogen_bonds_taken_from_them": 4, "ωB97M-V_charge_on_them_e": -0.33, "ωB97M-V_chemical_potential_less_that_with_no_outer_waters_kJ_per_mol": -70.5}]}, {"species": "[MoF₆]⁻", "spin": "doublet", "spins_tried": ["doublet"], "ωB97M-V_⟨S²⟩": 0.752, "coordination_number": 6, "shape": "octahedral", "bonds_to_the_centre": [{"donor": "F", "B3LYP-D4_lengths_Å": [1.885, 1.885, 1.887, 1.887, 1.914, 1.914], "ωB97M-V_bond_orders": [0.7, 0.7, 0.7, 0.7, 0.64, 0.64]}], "ωB97M-V_charges_e": {"Mo": 2.17, "F, on average": -0.53}, "ωB97M-V_spin_on_the_centre": 0.84, "ωB97M-V_levels_eV": {"highest filled": -9.486, "lowest empty": -1.65}, "ωB97M-V_dipole_D": 0.0, "ωB97M-V_SMD_solvation_energy_kJ_per_mol": -190.7, "B3LYP-D4_zero_point_energy_kJ_per_mol": 28.5, "B3LYP-D4_symmetric_stretch_of_the_bonds_to_the_centre_cm⁻¹": 657, "symmetry_number": 24, "searched": {"relaxations by the learned potential": 352, "constitutions ranked by DFT": 5, "forms that DFT began to relax": 7}, "B3LYP-D4_harmonic_wavenumbers_cm⁻¹": "65i 99 111 132 161 223 234 236 245 268 550 578 592 610 658", "B3LYP-D4_atoms_Å": "Mo 0.000 0.000 0.000; F -0.082 1.689 -0.835; F -0.685 0.824 1.553; F 0.685 -0.823 -1.553; F 1.783 0.378 0.586; F -1.783 -0.378 -0.586; F 0.082 -1.689 0.834", "its_clusters_with_outer_waters": [{"hydrogen_bonds_given_to_the_outer_waters": 0, "hydrogen_bonds_taken_from_them": 3, "ωB97M-V_charge_on_them_e": -0.11, "B3LYP-D4_bonds_to_the_centre_Å": {"F": [1.863, 1.863, 1.892, 1.898, 1.914, 1.938]}, "ωB97M-V_chemical_potential_less_that_with_no_outer_waters_kJ_per_mol": 30.3}], "the_first_cluster's_B3LYP-D4_atoms_Å": "Mo 0.000 0.000 0.000; F -0.212 1.152 -1.514; F -1.131 1.129 1.024; F 1.134 -1.140 -0.996; F 1.443 1.020 0.590; F -1.435 -1.042 -0.569; F 0.211 -1.157 1.541; O 0.330 -4.315 -2.609; H 1.067 -4.271 -1.960; H 0.378 -3.454 -3.076; O 3.427 -2.560 -3.038; H 3.181 -3.009 -2.196; H 3.680 -1.632 -2.815; O 0.971 -1.988 -4.137; H 1.878 -2.227 -3.821; H 0.884 -2.407 -5.025; O 1.228 2.241 -6.084; H 0.522 1.864 -6.630; H 1.247 1.674 -5.276; O 2.552 -4.103 -0.917; H 3.068 -4.918 -0.824; H 2.419 -3.765 0.005; O 0.672 -3.472 -6.460; H 0.981 -4.280 -5.976; H 1.338 -3.320 -7.147; O 2.200 -3.138 1.617; H 1.489 -2.468 1.635; H 1.906 -3.827 2.233; O 3.796 0.130 -2.577; H 4.515 0.558 -3.065; H 2.967 0.413 -3.035; O 4.130 -4.554 -4.760; H 4.791 -5.112 -4.325; H 3.990 -3.794 -4.143; O 1.375 0.675 -3.816; H 0.783 0.941 -3.089; H 1.144 -0.273 -3.999; O 1.526 -5.536 -4.858; H 2.473 -5.269 -4.789; H 1.111 -5.197 -4.031; O -1.465 -1.005 3.835; H -1.249 -1.766 4.394; H -0.872 -1.092 3.066"}], "run_times": ["a search by a learned potential (OrbMol-v2, with a cheap continuum), with single points and forces by B3LYP-D4 in C-PCM water in PySCF, 2 runs (10 to 12 atoms): 73 to 129 s each on 8 vCPUs (AMD EPYC).", "relaxation of the likeliest forms by B3LYP-D4 in C-PCM water, in PySCF, 3 runs (10 to 12 atoms): 169 to 460 s each on 8 vCPUs (AMD EPYC, Intel Xeon).", "a search by a learned potential (OrbMol-v2, with a cheap continuum), with single points by B3LYP-D4 in C-PCM water in PySCF (3 atoms): 18 s on 8 vCPUs (AMD EPYC).", "relaxation of the likeliest forms by B3LYP-D4 in C-PCM water, in PySCF (3 atoms): 17 s on 4 vCPUs (AMD EPYC).", "vibrations by B3LYP-D4 in C-PCM water, in PySCF, 3 runs (3 to 9 atoms): 5 to 259 s each on 4 vCPUs (AMD EPYC, Intel Xeon).", "def2-TZVPD single points in PySCF, in four functionals in SMD water, and in ωB97M-V also in C-PCM and a vacuum, 7 runs (1 to 12 atoms): 8 to 379 s each on 4 vCPUs (AMD EPYC).", "vibrations by B3LYP-D4 in C-PCM water, in PySCF (12 atoms): 217 s on 16 vCPUs (AMD EPYC).", "a search of outer waters by a learned potential (OrbMol-v2, with a cheap continuum), 5 runs (37 to 45 atoms): 409 to 843 s each on 32 vCPUs (AMD EPYC, Intel Xeon).", "relaxation with outer waters by B3LYP-D4 in C-PCM water, in PySCF, 7 runs (37 to 45 atoms): 219 to 3,692 s each on 16 vCPUs (AMD EPYC).", "a search of outer waters by a learned potential (OrbMol-v2, with a cheap continuum), with a closed-shell stand-in for the centre, 2 runs (43 to 45 atoms): 864 to 942 s each on 32 vCPUs (AMD EPYC).", "vibrations with outer waters by B3LYP-D4 in C-PCM water, in PySCF, 7 runs (37 to 45 atoms): 590 to 2,992 s each on 32 vCPUs (AMD EPYC, Intel Xeon).", "def2-TZVPD single points in PySCF, in three functionals in SMD water, 2 runs (43 to 45 atoms): 849 to 1,217 s each on 16 vCPUs (AMD EPYC, Intel Xeon).", "single point by B3LYP-D4 in C-PCM water, in PySCF (1 atoms): 10 s on 4 vCPUs (AMD EPYC).", "def2-TZVPD single points in PySCF, in three functionals in SMD water, 3 runs (37 atoms): 510 to 528 s each on 8 vCPUs (AMD EPYC).", "a search by a learned potential (OrbMol-v2, with a cheap continuum and a closed-shell stand-in for the centre), with single points and forces by B3LYP-D4 in C-PCM water in PySCF (10 atoms): 107 s on 8 vCPUs (AMD EPYC)."]}